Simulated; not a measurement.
{"series": "Core levels after adsorption of CoCp(CO)2 on amorphous SiO₂", "what_changes": "how the surface is ended", "about": "These values are gathered from the members' own records, and the series may have further members that aren't given here. A pair of members is compared in the methods that have both. The methods disagree on it if two put it in opposite orders, each by more than any stated margin, and it's otherwise too close to tell if one is within that margin. Signs are counted likewise. A percentage is null where the mean size is within the margin. Agreement between methods doesn't show that they're right.", "quantities": [{"quantity": "Co 2p3/2 binding energy from the clean face's vacuum level, in eV", "methods_and_checks": ["Plane-wave PAW DFT in VASP 6.6.1, as the difference of total energies with and without a core hole, corrected on a surface for the hole's periodic images. Each functional takes the same structure, which r²SCAN+rVV10 in our DFT code relaxed, mostly from a learned potential's proposal. Each element's binding energies are tied to one measured line, so the functionals' agreement on their size shows little, and it's their changes between members that test them. The runs have a frozen core, and on our test molecules r²SCAN's 2p shifts of Al, Si, P and S were on average 6 to 7% larger than all-electron PySCF's, by up to 0.6 eV, and some metals' were off by as large a share or more. A small shift whose initial- and final-state parts nearly cancel can be off by a larger one. A member with unlike atoms of an element gives the sort that its note names. Unless the quantity names an element, that atom can be of another element from one member to the next, as the one that binds comes first. Outside metals each face has its own zero, its vacuum level, so a change of binding energy between faces includes that of their potentials, and spectra wouldn't show it as it stands. Members can differ in their site and coverage, and their own records have the known errors."], "members": [{"member": "amorphous SiO₂ with 4.1 OH per nm²", "note": "2p3/2 of Co in CoCp(CO)2 (which has no bond to the surface), bonded to 7 C; its sort is unchecked against measurements", "r²SCAN": 786.28, "HSE06": 786.29, "PBEsol": 786.2}, {"member": "dried amorphous SiO₂, with strained, exposed Si and 1.4 free OH per nm²", "note": "2p3/2 of Co in CoCp(CO)2, bonded to 7 C, and to Si of the surface; its sort is unchecked against measurements", "r²SCAN": 787.62, "HSE06": 787.65, "PBEsol": 787.47}], "agreement": {"margin": 0.1, "all methods": {"on_each_member's_sign": {"agree": 2, "disagree": 0}, "on_each_pair's_order": {"agree": 1, "disagree": 0}}, "HSE06 against r²SCAN": {"on_each_member's_sign": {"agree": 2, "disagree": 0}, "on_each_pair's_order": {"agree": 1, "disagree": 0}, "mean_difference": 0.02, "mean_absolute_difference_as_percent_of_the_mean_size": 0.0, "mean_absolute_difference_in_changes_between_members_as_percent_of_their_mean_size": 1.5}, "PBEsol against r²SCAN": {"on_each_member's_sign": {"agree": 2, "disagree": 0}, "on_each_pair's_order": {"agree": 1, "disagree": 0}, "mean_difference": -0.115, "mean_absolute_difference_as_percent_of_the_mean_size": 0.0, "mean_absolute_difference_in_changes_between_members_as_percent_of_their_mean_size": 5.2}}}, {"quantity": "shift from free CoCp(CO)2's Co bonded to 7 C, in eV", "methods_and_checks": ["Plane-wave PAW DFT in VASP 6.6.1, as the difference of total energies with and without a core hole, corrected on a surface for the hole's periodic images. Each functional takes the same structure, which r²SCAN+rVV10 in our DFT code relaxed, mostly from a learned potential's proposal. Each element's binding energies are tied to one measured line, so the functionals' agreement on their size shows little, and it's their changes between members that test them. The runs have a frozen core, and on our test molecules r²SCAN's 2p shifts of Al, Si, P and S were on average 6 to 7% larger than all-electron PySCF's, by up to 0.6 eV, and some metals' were off by as large a share or more. A small shift whose initial- and final-state parts nearly cancel can be off by a larger one. A member with unlike atoms of an element gives the sort that its note names. Unless the quantity names an element, that atom can be of another element from one member to the next, as the one that binds comes first. Outside metals each face has its own zero, its vacuum level, so a change of binding energy between faces includes that of their potentials, and spectra wouldn't show it as it stands. Members can differ in their site and coverage, and their own records have the known errors."], "members": [{"member": "amorphous SiO₂ with 4.1 OH per nm²", "note": "2p3/2 of Co in CoCp(CO)2 (which has no bond to the surface), bonded to 7 C; counted from free CoCp(CO)2's Co bonded to 7 C; its sort is unchecked against measurements", "r²SCAN": -0.19, "HSE06": -0.18, "PBEsol": -0.23}, {"member": "dried amorphous SiO₂, with strained, exposed Si and 1.4 free OH per nm²", "note": "2p3/2 of Co in CoCp(CO)2, bonded to 7 C, and to Si of the surface; counted from free CoCp(CO)2's Co bonded to 7 C; its sort is unchecked against measurements", "r²SCAN": 1.14, "HSE06": 1.18, "PBEsol": 1.04}], "agreement": {"margin": 0.1, "all methods": {"on_each_member's_sign": {"agree": 2, "disagree": 0}, "on_each_pair's_order": {"agree": 1, "disagree": 0}}, "HSE06 against r²SCAN": {"on_each_member's_sign": {"agree": 2, "disagree": 0}, "on_each_pair's_order": {"agree": 1, "disagree": 0}, "mean_difference": 0.025, "mean_absolute_difference_as_percent_of_the_mean_size": 3.8, "mean_absolute_difference_in_changes_between_members_as_percent_of_their_mean_size": 2.3}, "PBEsol against r²SCAN": {"on_each_member's_sign": {"agree": 2, "disagree": 0}, "on_each_pair's_order": {"agree": 1, "disagree": 0}, "mean_difference": -0.07, "mean_absolute_difference_as_percent_of_the_mean_size": 10.5, "mean_absolute_difference_in_changes_between_members_as_percent_of_their_mean_size": 4.5}}}, {"quantity": "O 1s binding energy from the clean face's vacuum level, in eV", "methods_and_checks": ["Plane-wave PAW DFT in VASP 6.6.1, as the difference of total energies with and without a core hole, corrected on a surface for the hole's periodic images. Each functional takes the same structure, which r²SCAN+rVV10 in our DFT code relaxed, mostly from a learned potential's proposal. Each element's binding energies are tied to one measured line, so the functionals' agreement on their size shows little, and it's their changes between members that test them. The runs have a frozen core, and on our test molecules r²SCAN's 2p shifts of Al, Si, P and S were on average 6 to 7% larger than all-electron PySCF's, by up to 0.6 eV, and some metals' were off by as large a share or more. A small shift whose initial- and final-state parts nearly cancel can be off by a larger one. A member with unlike atoms of an element gives the sort that its note names. Unless the quantity names an element, that atom can be of another element from one member to the next, as the one that binds comes first. Outside metals each face has its own zero, its vacuum level, so a change of binding energy between faces includes that of their potentials, and spectra wouldn't show it as it stands. Members can differ in their site and coverage, and their own records have the known errors."], "members": [{"member": "amorphous SiO₂ with 4.1 OH per nm²", "note": "1s of O in CoCp(CO)2 (which has no bond to the surface), bonded to C; its sort is unchecked against measurements", "r²SCAN": 538.74, "HSE06": 538.84, "PBEsol": 538.76}, {"member": "dried amorphous SiO₂, with strained, exposed Si and 1.4 free OH per nm²", "note": "1s of O in CoCp(CO)2, bonded to C; its sort is unchecked against measurements", "r²SCAN": 540.12, "HSE06": 540.24, "PBEsol": 540.05}], "agreement": {"margin": 0.1, "all methods": {"on_each_member's_sign": {"agree": 2, "disagree": 0}, "on_each_pair's_order": {"agree": 1, "disagree": 0}}, "HSE06 against r²SCAN": {"on_each_member's_sign": {"agree": 2, "disagree": 0}, "on_each_pair's_order": {"agree": 1, "disagree": 0}, "mean_difference": 0.11, "mean_absolute_difference_as_percent_of_the_mean_size": 0.0, "mean_absolute_difference_in_changes_between_members_as_percent_of_their_mean_size": 1.4}, "PBEsol against r²SCAN": {"on_each_member's_sign": {"agree": 2, "disagree": 0}, "on_each_pair's_order": {"agree": 1, "disagree": 0}, "mean_difference": -0.025, "mean_absolute_difference_as_percent_of_the_mean_size": 0.0, "mean_absolute_difference_in_changes_between_members_as_percent_of_their_mean_size": 6.5}}}, {"quantity": "shift from free CoCp(CO)2's O bonded to C, in eV", "methods_and_checks": ["Plane-wave PAW DFT in VASP 6.6.1, as the difference of total energies with and without a core hole, corrected on a surface for the hole's periodic images. Each functional takes the same structure, which r²SCAN+rVV10 in our DFT code relaxed, mostly from a learned potential's proposal. Each element's binding energies are tied to one measured line, so the functionals' agreement on their size shows little, and it's their changes between members that test them. The runs have a frozen core, and on our test molecules r²SCAN's 2p shifts of Al, Si, P and S were on average 6 to 7% larger than all-electron PySCF's, by up to 0.6 eV, and some metals' were off by as large a share or more. A small shift whose initial- and final-state parts nearly cancel can be off by a larger one. A member with unlike atoms of an element gives the sort that its note names. Unless the quantity names an element, that atom can be of another element from one member to the next, as the one that binds comes first. Outside metals each face has its own zero, its vacuum level, so a change of binding energy between faces includes that of their potentials, and spectra wouldn't show it as it stands. Members can differ in their site and coverage, and their own records have the known errors."], "members": [{"member": "amorphous SiO₂ with 4.1 OH per nm²", "note": "1s of O in CoCp(CO)2 (which has no bond to the surface), bonded to C; counted from free CoCp(CO)2's O bonded to C; its sort is unchecked against measurements", "r²SCAN": -0.28, "HSE06": -0.27, "PBEsol": -0.32}, {"member": "dried amorphous SiO₂, with strained, exposed Si and 1.4 free OH per nm²", "note": "1s of O in CoCp(CO)2, bonded to C; counted from free CoCp(CO)2's O bonded to C; its sort is unchecked against measurements", "r²SCAN": 1.09, "HSE06": 1.13, "PBEsol": 0.97}], "agreement": {"margin": 0.1, "all methods": {"on_each_member's_sign": {"agree": 2, "disagree": 0}, "on_each_pair's_order": {"agree": 1, "disagree": 0}}, "HSE06 against r²SCAN": {"on_each_member's_sign": {"agree": 2, "disagree": 0}, "on_each_pair's_order": {"agree": 1, "disagree": 0}, "mean_difference": 0.025, "mean_absolute_difference_as_percent_of_the_mean_size": 3.6, "mean_absolute_difference_in_changes_between_members_as_percent_of_their_mean_size": 2.2}, "PBEsol against r²SCAN": {"on_each_member's_sign": {"agree": 2, "disagree": 0}, "on_each_pair's_order": {"agree": 1, "disagree": 0}, "mean_difference": -0.08, "mean_absolute_difference_as_percent_of_the_mean_size": 11.7, "mean_absolute_difference_in_changes_between_members_as_percent_of_their_mean_size": 5.8}}}, {"quantity": "C 1s binding energy from the clean face's vacuum level, in eV", "methods_and_checks": ["Plane-wave PAW DFT in VASP 6.6.1, as the difference of total energies with and without a core hole, corrected on a surface for the hole's periodic images. Each functional takes the same structure, which r²SCAN+rVV10 in our DFT code relaxed, mostly from a learned potential's proposal. Each element's binding energies are tied to one measured line, so the functionals' agreement on their size shows little, and it's their changes between members that test them. The runs have a frozen core, and on our test molecules r²SCAN's 2p shifts of Al, Si, P and S were on average 6 to 7% larger than all-electron PySCF's, by up to 0.6 eV, and some metals' were off by as large a share or more. A small shift whose initial- and final-state parts nearly cancel can be off by a larger one. A member with unlike atoms of an element gives the sort that its note names. Unless the quantity names an element, that atom can be of another element from one member to the next, as the one that binds comes first. Outside metals each face has its own zero, its vacuum level, so a change of binding energy between faces includes that of their potentials, and spectra wouldn't show it as it stands. Members can differ in their site and coverage, and their own records have the known errors."], "members": [{"member": "amorphous SiO₂ with 4.1 OH per nm²", "note": "1s of C in CoCp(CO)2 (which has no bond to the surface), bonded to H, 2 C and Co; its sort is unchecked against measurements", "r²SCAN": 290.3, "HSE06": 290.27, "PBEsol": 290.37}, {"member": "dried amorphous SiO₂, with strained, exposed Si and 1.4 free OH per nm²", "note": "1s of C in CoCp(CO)2, bonded to H, 2 C and Co; its sort is unchecked against measurements", "r²SCAN": 291.74, "HSE06": 291.73, "PBEsol": 291.77}], "agreement": {"margin": 0.1, "all methods": {"on_each_member's_sign": {"agree": 2, "disagree": 0}, "on_each_pair's_order": {"agree": 1, "disagree": 0}}, "HSE06 against r²SCAN": {"on_each_member's_sign": {"agree": 2, "disagree": 0}, "on_each_pair's_order": {"agree": 1, "disagree": 0}, "mean_difference": -0.02, "mean_absolute_difference_as_percent_of_the_mean_size": 0.0, "mean_absolute_difference_in_changes_between_members_as_percent_of_their_mean_size": 1.4}, "PBEsol against r²SCAN": {"on_each_member's_sign": {"agree": 2, "disagree": 0}, "on_each_pair's_order": {"agree": 1, "disagree": 0}, "mean_difference": 0.05, "mean_absolute_difference_as_percent_of_the_mean_size": 0.0, "mean_absolute_difference_in_changes_between_members_as_percent_of_their_mean_size": 2.8}}}, {"quantity": "shift from free CoCp(CO)2's C bonded to H, 2 C and Co, in eV", "methods_and_checks": ["Plane-wave PAW DFT in VASP 6.6.1, as the difference of total energies with and without a core hole, corrected on a surface for the hole's periodic images. Each functional takes the same structure, which r²SCAN+rVV10 in our DFT code relaxed, mostly from a learned potential's proposal. Each element's binding energies are tied to one measured line, so the functionals' agreement on their size shows little, and it's their changes between members that test them. The runs have a frozen core, and on our test molecules r²SCAN's 2p shifts of Al, Si, P and S were on average 6 to 7% larger than all-electron PySCF's, by up to 0.6 eV, and some metals' were off by as large a share or more. A small shift whose initial- and final-state parts nearly cancel can be off by a larger one. A member with unlike atoms of an element gives the sort that its note names. Unless the quantity names an element, that atom can be of another element from one member to the next, as the one that binds comes first. Outside metals each face has its own zero, its vacuum level, so a change of binding energy between faces includes that of their potentials, and spectra wouldn't show it as it stands. Members can differ in their site and coverage, and their own records have the known errors."], "members": [{"member": "amorphous SiO₂ with 4.1 OH per nm²", "note": "1s of C in CoCp(CO)2 (which has no bond to the surface), bonded to H, 2 C and Co; counted from free CoCp(CO)2's C bonded to H, 2 C and Co; its sort is unchecked against measurements", "r²SCAN": -0.61, "HSE06": -0.6, "PBEsol": -0.65}, {"member": "dried amorphous SiO₂, with strained, exposed Si and 1.4 free OH per nm²", "note": "1s of C in CoCp(CO)2, bonded to H, 2 C and Co; counted from free CoCp(CO)2's C bonded to H, 2 C and Co (the one at 290.84 eV in r²SCAN, 1.40, 1.44 and 2.09 Å from its heavy neighbours); its sort is unchecked against measurements. Of its like atoms that share a line, only the one with the hole gives the shift. They differ in the gas, so a step to another member can include a change of atom.", "r²SCAN": 0.9, "HSE06": 0.92, "PBEsol": 0.82}], "agreement": {"margin": 0.1, "all methods": {"on_each_member's_sign": {"agree": 2, "disagree": 0}, "on_each_pair's_order": {"agree": 1, "disagree": 0}}, "HSE06 against r²SCAN": {"on_each_member's_sign": {"agree": 2, "disagree": 0}, "on_each_pair's_order": {"agree": 1, "disagree": 0}, "mean_difference": 0.015, "mean_absolute_difference_as_percent_of_the_mean_size": 2.0, "mean_absolute_difference_in_changes_between_members_as_percent_of_their_mean_size": 0.7}, "PBEsol against r²SCAN": {"on_each_member's_sign": {"agree": 2, "disagree": 0}, "on_each_pair's_order": {"agree": 1, "disagree": 0}, "mean_difference": -0.06, "mean_absolute_difference_as_percent_of_the_mean_size": 7.9, "mean_absolute_difference_in_changes_between_members_as_percent_of_their_mean_size": 2.6}}}, {"quantity": "shift from free CoCp(CO)2's C bonded to O and Co, in eV", "methods_and_checks": ["Plane-wave PAW DFT in VASP 6.6.1, as the difference of total energies with and without a core hole, corrected on a surface for the hole's periodic images. Each functional takes the same structure, which r²SCAN+rVV10 in our DFT code relaxed, mostly from a learned potential's proposal. Each element's binding energies are tied to one measured line, so the functionals' agreement on their size shows little, and it's their changes between members that test them. The runs have a frozen core, and on our test molecules r²SCAN's 2p shifts of Al, Si, P and S were on average 6 to 7% larger than all-electron PySCF's, by up to 0.6 eV, and some metals' were off by as large a share or more. A small shift whose initial- and final-state parts nearly cancel can be off by a larger one. A member with unlike atoms of an element gives the sort that its note names. Unless the quantity names an element, that atom can be of another element from one member to the next, as the one that binds comes first. Outside metals each face has its own zero, its vacuum level, so a change of binding energy between faces includes that of their potentials, and spectra wouldn't show it as it stands. Members can differ in their site and coverage, and their own records have the known errors."], "members": [{"member": "amorphous SiO₂ with 4.1 OH per nm²", "note": "1s of C in CoCp(CO)2 (which has no bond to the surface), bonded to O and Co; counted from free CoCp(CO)2's C bonded to O and Co; its sort is unchecked against measurements", "r²SCAN": -0.27, "HSE06": -0.26, "PBEsol": -0.32}, {"member": "dried amorphous SiO₂, with strained, exposed Si and 1.4 free OH per nm²", "note": "1s of C in CoCp(CO)2, bonded to O and Co; counted from free CoCp(CO)2's C bonded to O and Co; its own record has a doubt; its sort is unchecked against measurements. Its energy was slow to settle, probably as electrons drifted into a level that the hole pulls down, so every functional's value may include some or all of that transfer.", "HSE06": 1.22, "PBEsol": 1.06}]}]}